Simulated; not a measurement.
{"property": "migration barrier of a dopant or an impurity", "host": "GaP", "host_structure": "zinc-blende", "guest": "Au", "defect": "interstitial Au", "charge": -1, "unpaired_electrons": 0, "choice_of_charge": "A rough first look in r²SCAN tried the charges +3, +1, 0 and −1, and set aside +3, for which it had no lowest form that held its carriers. This one was taken as the lowest of the rest over part of the gap. It needn't be the stable one at a given Fermi level.", "definition": "The highest point of the lowest path that was found on which the guest can travel without end in at least one direction, counted from the defect's lowest form (a form is a relaxed local minimum), at a fixed charge and spin. As for diffusion in equilibrium, the path needn't pass through that form, though a guest that starts there has to get out of it first. The guest may take a host atom's site while that atom stays beside it (within 3.3 Å for the lowest form, unless the path has a lower one, and about 4.7 Å on the way, or 0.3 Å more in the larger cell). It leaves out the energy to form the defect, and any trapping at others.", "method": "Plane-wave PAW DFT in our DFT code, on the host's r²SCAN lattice, with the supercell fixed and all atoms free. Forms were relaxed from many starts and joined by climbing-image elastic bands, in r²SCAN at 420 eV, in 64 sites with 2×2×2 k-points. The search then went on from its low forms and hops in 216 sites with one mean-value k-point. In all it took 132 relaxations and 107 bands in r²SCAN. r²SCAN's barrier is from single points on the deciding structures, at 520 eV with 2×2×2 k-points. HSE06's adds to each of those the change from r²SCAN to HSE06 in the 64-site cell, where both relaxed the forms and the bands. HSE06 had no search of its own. The barrier has no spin polarisation. Single points at 420 eV, with the searches' k-points, then tested the lowest form and the highest saddle against r²SCAN's triplet and, if that lay under 2.5 eV above, against a start with opposite spins. Warnings about magnetism can come from those. A charged cell has a uniform background, and no correction, which would nearly cancel in a barrier. There is no zero-point, thermal, spin–orbit or added dispersion term.", "known_errors": "Against measured barriers of interstitials, r²SCAN missed 13 in covalent semiconductors, mostly silicon, by 0.11 eV on average (at worst 0.75 too low); 5 of H, Li and He in TiO₂, SnO₂ and In₂O₃ by 0.42 eV on average (at worst 1.15 too low); and 10 loosely measured ones, most in nitrides, by 0.43 eV on average (at worst 1.15 too low). HSE06 did about as well. None was of a halogen or in HfO₂, ZrO₂ or Al₂O₃, and a measured barrier can include trapping or be along a harder direction. The search can miss a lower form or path. A second one, with other random starts and twice the effort, moved 3 of 97 barriers by over 0.1 eV. VASP, on the same structures, came within 0.02 eV of 18 r²SCAN barriers of closed-shell defects in hosts with a gap, on average, and 0.11 at worst.", "migration_barrier_eV": {"r2SCAN": 1.08, "HSE06": 1.19}, "r2SCAN_barrier_is_for_travel": "in all three dimensions, to within about 0.05 eV", "directions": {"about": "These are r²SCAN's as relaxed, and those by extent count from form A. Directions and planes are in the conventional cell, and stand for their equivalents, which together may span more dimensions than one path does. All but the lowest had a lighter search, and so are upper bounds.", "r2SCAN_barriers_by_extent_of_travel_eV": {"in all three dimensions": 1.06}}, "path": {"about": "Structures and energies here are r²SCAN's as relaxed, before the final single points, and energies count from form A. A letter stands for all of a form's copies by symmetry, and a hop may be taken either way. Up to five of the lowest forms are listed, with those on the path. Other atoms than those named may lie well off their sites.", "forms": {"A": {"r2SCAN_energy_eV": 0.0, "is": "Au between the sites, with a displaced Ga atom 2.5 Å from it. Nearest to the guest are 2 P at 2.28 to 2.32 Å and 1 Ga at 2.49 Å."}, "B": {"r2SCAN_energy_eV": 0.04, "is": "Au 0.8 Å from a site of Ga, with a displaced Ga atom 2.5 Å from it. Nearest to the guest are 3 P at 2.29 to 2.51 Å and 1 Ga at 2.46 Å."}, "C": {"r2SCAN_energy_eV": 0.53, "is": "Au on a site of Ga, with a displaced Ga atom 2.6 Å from it. Nearest to the guest are 2 P at 2.36 Å, 1 Ga at 2.58 Å and 2 P at 2.63 to 2.64 Å."}, "D": {"r2SCAN_energy_eV": 0.83, "is": "Au 0.8 Å from a site of P, with a displaced P atom 2.3 Å from it. Nearest to the guest are 1 P at 2.29 Å, 1 Ga at 2.32 Å and 2 Ga at 2.63 Å."}, "E": {"r2SCAN_energy_eV": 0.85, "is": "Au 1.0 Å from a site of Ga, with a displaced Ga atom 2.5 Å from it. Nearest to the guest are 2 P at 2.30 to 2.31 Å, 1 Ga at 2.49 Å and 1 P at 2.88 Å."}, "F": {"r2SCAN_energy_eV": 0.97, "is": "Au between the sites. Nearest to the guest are 3 Ga at 2.45 Å, 3 P at 2.56 to 2.60 Å and 1 Ga at 2.69 Å."}}, "hops": [{"hop": 1, "between": ["A", "B"], "largest_moves": "Au by 0.7 Å", "r2SCAN_energies_along_it_eV": [-0.01, 0.01, 0.04, 0.05, 0.04]}, {"hop": 2, "between": ["A", "F"], "largest_moves": "Au by 1.5 Å and Ga by 1.5 Å", "r2SCAN_energies_along_it_eV": [-0.01, 0.12, 0.66, 1.06, 1.01, 0.98], "is_the_highest": true}], "a_sequence_of_hops_that_repeats": [1, 1, 2, 2], "at_the_highest_saddle": "Nearest to the guest are 1 P at 2.37 Å, 3 Ga at 2.44 to 2.58 Å and 2 P at 2.60 to 2.79 Å.", "in_HSE06": "Its value is from another path than this one, which comes close in r²SCAN."}, "r2SCAN_as_relaxed_by_sites_in_the_supercell_eV": {"64": 1.08, "216": 1.05, "64, for the larger cell's form and saddle": 1.16}, "structures": {"about": "The cells are the host's r²SCAN ones. The atoms are those within 4.5 Å of the guest, in Å from it, as r²SCAN relaxed them. The saddle needn't lie beside the lowest form.", "space_group": "F-43m (216)", "conventional_cell_ang": [[5.451, 0.0, 0.0], [0.0, 5.451, 0.0], [0.0, 0.0, 5.451]], "supercell_ang": [[0.0, -16.353, 0.0], [-16.353, 0.0, 0.0], [0.0, 0.0, -16.353]], "lowest_form": ["Au 0.00 0.00 0.00", "P -0.48 -1.55 -1.59", "P -0.50 1.62 1.59", "Ga 2.09 0.98 0.92", "Ga -1.70 -2.72 0.01", "Ga -1.69 0.05 -2.76", "P 2.57 -1.33 1.48", "P 2.58 1.52 -1.37", "Ga -1.72 0.08 2.84", "Ga -1.72 2.87 0.04", "P -3.00 -1.30 1.40", "P -3.00 1.44 -1.34", "Ga 1.10 -2.62 2.76", "Ga 1.11 2.80 -2.66", "Ga 1.15 -2.71 -2.75", "Ga 1.26 2.76 2.71", "P -0.26 -3.99 1.40", "P -0.26 1.44 -4.03", "P -0.26 -1.26 4.13", "Ga -4.35 0.08 0.04", "P -0.26 4.17 -1.30"], "highest_saddle": ["Au 0.00 0.00 0.00", "P 0.06 2.25 -0.75", "Ga -2.03 0.16 1.34", "Ga 1.35 0.71 -2.08", "Ga 1.16 -2.16 0.81", "P -0.16 -0.91 2.43", "P 2.62 -0.75 -0.57", "Ga -1.46 -2.08 -1.83", "P -3.00 -0.87 -0.51", "P -0.12 -0.74 -3.27", "P -0.16 -3.56 -0.53", "Ga 1.27 3.41 0.81", "Ga 1.19 0.59 3.60", "P 2.54 1.95 2.18", "Ga 3.94 0.60 0.82", "Ga -1.53 3.39 -1.94", "P -2.95 2.04 2.28"]}, "warnings_in_any_run_including_those_set_aside": {"cutoff_below_recommended": "The cutoff of 420 eV is below the recommended 500 eV.", "lost_moment": "An atom or the cell lost its initial magnetic moment.", "neb_end_point": "The first end point is at least 0.023 eV higher than another geometry on the same side of the energy maximum, so the barrier from this end point is underestimated."}, "run_times": ["a first look at one charge, with several r²SCAN relaxations side by side, in our DFT code (65 atoms): 609 s on 16 vCPUs (AMD EPYC).", "a stretch of the search, which is many r²SCAN relaxations and elastic bands, in our DFT code, 7 runs (65 to 217 atoms): 3,302 to 6,941 s each on 16 vCPUs (AMD EPYC).", "r²SCAN single point, in our DFT code, 2 runs (65 atoms): 43 to 50 s each on 16 vCPUs (AMD EPYC).", "r²SCAN single point, at the higher cutoff and on the finer mesh, in our DFT code, 6 runs (217 atoms): 296 to 436 s each on 16 vCPUs (AMD EPYC).", "relaxations in r²SCAN and then in HSE06, in our DFT code, 2 runs (65 atoms): 213 to 235 s each on 16 vCPUs (AMD EPYC).", "elastic bands in r²SCAN and then in HSE06, with their ends' relaxations, in our DFT code, 4 runs (65 atoms): 950 to 1,506 s each on 16 vCPUs (AMD EPYC).", "HSE06 single point, in our DFT code (65 atoms): 149 s on 16 vCPUs (AMD EPYC).", "r²SCAN single points that test a closed shell against spin-polarised states, in our DFT code (217 atoms): 848 s on 16 vCPUs (AMD EPYC).", "r²SCAN and HSE06 single points that test a closed shell against spin-polarised states, in our DFT code, 2 runs (65 atoms): 815 to 1,062 s each on 16 vCPUs (AMD EPYC)."]}